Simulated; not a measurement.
{"material": "amorphous In₃₈Sn₃₆Zn₂₆ oxide", "family": "amorphous oxide semiconductors", "design": {"base": "Zn", "second": "In", "second_percent": 38, "third": "Sn", "third_percent": 36, "fourth": null, "fourth_percent": 0}, "nominal_atomic_percent": {"In": 14.9, "O": 60.78, "Sn": 14.12, "Zn": 10.2}, "method": "One cell of this glass, which learned potentials quenched from the melt and DFT then relaxed. One cell's values scatter about the glass's. Springs kept the hot anions from pairing. So fast a quench leaves more disorder than a real glass has, and the composition may really crystallise or unmix. VASP then calculated the cells in r²SCAN+rVV10 at one k-point, without spin. A cell counts as relaxed if no force is over 0.15 eV/Å. A learned potential proposes how the ions follow a strain or a field, and directions in which it slides are pinned. That can leave one cell's modulus a fifth too high. The moduli are Voigt's averages, an upper bound. Neighbours are counted within 1.32 times the cation's usual distance to its three nearest anions, and their means are over the cations. The mean bond length averages each kind of bond's median. The formation energy is from the elements' crystals and molecules, whose runs had their own cutoff and k-meshes, with no correction. The electrons' responses are plain r²SCAN's. ε∞ is from our DFT code, by perturbation theory on a 3×3×3 mesh, with the cells as VASP had relaxed them. The ions' part of κ is VASP's, with Born charges from a finite field at one k-point. The spectrum is VASP's, of independent electrons on a 3×3×3 mesh, with the empty bands raised by HSE06's shift. Tauc's line is fitted where α is 30,000 to 200,000 per cm, and no gap is given where it ends well below the cells' lowest transitions. The index is at 633 nm, from our DFT code's ε∞, with that spectrum's dispersion.", "check_against_measurements": {"summary": "Against measurements on dense films and bulk glasses of oxides and oxynitrides, this method's mean error, and its root-mean-square error in a change, were: density 1% low and 5% (45 cases); Young's modulus 18% low and 21% (29 cases); index 1% high and 3% (34 cases); dielectric constant κ 3% low and 37% (76 cases); Tauc gap 13% low and 23% (31 cases, and 1 with no value). Over amorphous materials of all sorts, they were 1% high and 2% for 50 bond lengths, and 1% high and 13% for 53 coordination numbers. No formation energy or thermal conductivity was compared. Those cases had ε∞ from VASP's finite field at one k-point, so the index and κ with our DFT code's ε∞ haven't been compared with measurements.", "properties": {"density": {"bar": "met", "least_change_taken_as_resolved": "12%"}, "Young's modulus": {"bar": "missed, with an error in a change of 21% (23% among films), against a bar of 11% and 64% for predicting no change", "least_change_taken_as_resolved": "26%"}, "refractive index": {"bar": "missed, with an error in a change of 4.1% among films, against a bar of 3.5% and 19% for predicting no change", "least_change_taken_as_resolved": "7%"}, "dielectric constant κ": {"bar": "missed, with an error in a change of 37% (45% among films), against a bar of 15% and 90% for predicting no change", "least_change_taken_as_resolved": "57%"}, "mean bond length": {"bar": "missed, with an error in a change of 2.7% among films, against a bar of 2% and 22% for predicting no change", "least_change_taken_as_resolved": "4%"}, "mean coordination number": {"bar": "missed, with an error in a change of 13% (15% among films), against a bar of 10% and 69% for predicting no change", "least_change_taken_as_resolved": "17%"}}}, "atoms_in_the_cell": {"In": 16, "O": 62, "Sn": 14, "Zn": 10}, "density_g_per_cm3": 6.443, "youngs_modulus_gpa": 92.928, "mean_coordination": 5.375, "mean_bond_length_angstrom": 2.092, "formation_energy_ev_per_atom": -1.714, "static_dielectric_constant": 16.223, "refractive_index": 2.175, "bulk_modulus_gpa": 103.495, "shear_modulus_gpa": 34.409, "electronic_dielectric_constant": 4.405, "hse06_gap_between_levels_at_gamma_ev": 1.991, "failures": [], "structure_from_the_learned_potential": {"cubic_cell_side_angstrom": 10.997, "positions_angstrom": {"In": [[2.084, 10.311, 2.495], [6.634, 6.662, 9.093], [5.726, 3.668, 6.424], [8.671, 3.567, 8.989], [7.443, 1.12, 6.55], [2.042, 7.059, 2.147], [4.117, 1.298, 0.393], [10.04, 8.111, 3.27], [0.017, 4.823, 3.851], [9.383, 5.865, 6.352], [10.623, 2.486, 6.549], [9.97, 2.24, 0.954], [4.916, 10.235, 7.578], [2.631, 4.024, 5.819], [4.146, 4.096, 9.409], [1.678, 10.581, 5.966]], "O": [[2.842, 7.498, 0.132], [10.31, 3.934, 10.357], [0.669, 6.864, 4.061], [6.849, 10.844, 8.094], [3.695, 2.08, 2.314], [0.227, 0.523, 2.212], [10.741, 9.517, 10.218], [6.43, 3.693, 2.713], [6.358, 5.95, 1.413], [8.503, 8.086, 5.017], [0.68, 5.01, 6.05], [0.743, 8.75, 1.989], [2.324, 8.654, 5.707], [8.24, 10.921, 10.361], [5.261, 3.41, 10.965], [10.775, 6.557, 10.052], [10.812, 9.643, 4.585], [1.234, 2.643, 7.881], [10.566, 7.509, 6.776], [5.802, 10.92, 3.242], [9.008, 5.274, 4.356], [9.323, 6.947, 1.743], [2.981, 10.849, 7.52], [7.267, 2.776, 5.305], [7.581, 6.604, 7.181], [2.221, 4.802, 9.909], [3.574, 5.332, 2.489], [1.668, 3.561, 4.013], [8.734, 0.006, 5.368], [7.897, 7.8, 10.223], [4.809, 0.68, 9.422], [0.052, 10.384, 7.363], [1.162, 2.782, 0.976], [3.866, 3.343, 7.423], [8.875, 9.241, 8.144], [3.471, 10.363, 0.899], [3.328, 8.493, 2.958], [0.924, 5.27, 1.872], [6.479, 9.108, 1.264], [5.065, 5.613, 8.303], [6.172, 0.976, 0.708], [2.927, 2.32, 9.971], [9.981, 2.764, 4.312], [0.536, 1.147, 5.274], [5.369, 0.761, 5.979], [3.253, 6.104, 5.662], [5.261, 8.639, 9.207], [6.741, 2.705, 8.156], [9.04, 9.903, 2.389], [5.186, 8.321, 6.362], [6.108, 5.372, 5.121], [9.212, 1.503, 7.92], [8.552, 1.456, 2.577], [7.612, 5.071, 10.02], [2.965, 0.075, 4.23], [5.656, 7.477, 3.747], [8.954, 4.017, 1.766], [8.002, 2.535, 10.727], [2.24, 7.168, 7.976], [10.872, 1.317, 10.24], [4.361, 3.188, 4.782], [9.368, 4.038, 7.165]], "Sn": [[6.718, 7.309, 5.497], [2.421, 3.66, 2.209], [10.092, 0.567, 3.901], [5.446, 5.464, 3.165], [7.016, 4.117, 0.704], [9.653, 9.348, 6.282], [6.713, 1.245, 9.728], [4.57, 1.263, 4.158], [1.373, 6.964, 6.037], [8.213, 3.446, 3.68], [1.047, 3.027, 9.894], [9.981, 10.943, 9.034], [1.677, 6.698, 9.777], [7.342, 10.871, 1.853]], "Zn": [[3.108, 1.596, 8.148], [4.068, 6.957, 7.362], [7.594, 7.509, 1.171], [7.23, 9.435, 9.462], [3.863, 8.029, 4.766], [5.044, 9.176, 2.5], [10.512, 9.968, 1.013], [4.081, 9.016, 10.672], [9.712, 8.015, 9.516], [10.185, 5.521, 0.703]]}}, "structure_relaxed_by_dft": {"cubic_cell_side_angstrom": 10.986, "positions_angstrom": {"In": [[2.081, 10.3, 2.491], [6.633, 6.64, 9.068], [5.713, 3.714, 6.44], [8.665, 3.553, 8.985], [7.419, 1.122, 6.556], [2.036, 7.054, 2.151], [4.11, 1.297, 0.401], [10.025, 8.111, 3.266], [10.984, 4.823, 3.834], [9.39, 5.856, 6.357], [10.608, 2.482, 6.549], [9.958, 2.229, 0.965], [4.909, 10.207, 7.572], [2.624, 4.014, 5.811], [4.137, 4.086, 9.39], [1.684, 10.574, 5.952]], "O": [[2.853, 7.492, 0.142], [10.299, 3.932, 10.342], [0.664, 6.859, 4.059], [6.837, 10.828, 8.103], [3.694, 2.088, 2.318], [0.216, 0.523, 2.205], [10.744, 9.495, 10.194], [6.407, 3.69, 2.709], [6.347, 5.947, 1.392], [8.501, 8.114, 5.0], [0.664, 5.004, 6.051], [0.738, 8.741, 1.982], [2.327, 8.648, 5.716], [8.23, 10.905, 10.385], [5.249, 3.413, 10.953], [10.763, 6.543, 10.03], [10.813, 9.652, 4.576], [1.222, 2.649, 7.882], [10.563, 7.516, 6.763], [5.807, 10.907, 3.227], [8.973, 5.272, 4.361], [9.299, 6.925, 1.756], [2.976, 10.825, 7.519], [7.231, 2.777, 5.306], [7.582, 6.609, 7.163], [2.223, 4.802, 9.912], [3.573, 5.338, 2.483], [1.662, 3.576, 4.003], [8.739, 0.033, 5.377], [7.891, 7.777, 10.204], [4.8, 0.648, 9.43], [0.058, 10.398, 7.352], [1.151, 2.777, 0.986], [3.848, 3.323, 7.416], [8.868, 9.246, 8.136], [3.474, 10.349, 0.906], [3.322, 8.48, 2.964], [0.922, 5.27, 1.857], [6.444, 9.108, 1.214], [5.092, 5.562, 8.239], [6.166, 1.012, 0.723], [2.922, 2.309, 9.965], [9.962, 2.768, 4.312], [0.561, 1.171, 5.265], [5.37, 0.703, 5.962], [3.252, 6.092, 5.649], [5.254, 8.575, 9.179], [6.718, 2.698, 8.156], [9.016, 9.866, 2.361], [5.194, 8.314, 6.344], [6.102, 5.382, 5.102], [9.194, 1.505, 7.93], [8.537, 1.446, 2.592], [7.601, 5.057, 10.007], [2.97, 0.076, 4.222], [5.69, 7.49, 3.714], [8.941, 4.008, 1.778], [8.0, 2.526, 10.726], [2.246, 7.136, 7.972], [10.864, 1.309, 10.239], [4.359, 3.173, 4.794], [9.346, 4.029, 7.159]], "Sn": [[6.729, 7.31, 5.473], [2.422, 3.666, 2.201], [10.091, 0.588, 3.907], [5.444, 5.48, 3.148], [7.005, 4.104, 0.705], [9.652, 9.35, 6.277], [6.7, 1.242, 9.725], [4.582, 1.261, 4.156], [1.381, 6.954, 6.032], [8.185, 3.442, 3.686], [1.048, 3.023, 9.895], [9.976, 10.931, 9.029], [1.679, 6.7, 9.779], [7.338, 10.856, 1.82]], "Zn": [[3.081, 1.587, 8.137], [4.079, 6.955, 7.363], [7.583, 7.513, 1.163], [7.22, 9.416, 9.465], [3.87, 8.035, 4.765], [5.035, 9.17, 2.496], [10.495, 9.95, 0.998], [4.116, 8.999, 10.68], [9.698, 7.997, 9.497], [10.163, 5.513, 0.698]]}}, "run_times": ["r²SCAN response to a field in our DFT code, 4 runs (97 to 102 atoms): 27 to 31 s each on one H100."]}